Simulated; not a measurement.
{"formula": "Zr2PdH2", "space_group": "I4/mmm", "property": "optical response and colour of a metal", "method": {"name": "r²SCAN", "program": "dft", "known_error": "In our tests on 21 metals, its reflectance near 633 nm missed the measured one by 4 percentage points in the median, but by 19 to 28 in copper, TiN and AuAl₂, and in an earlier test by 38 in VN."}, "notes": ["The spectrum is that of independent particles, without local fields or spin–orbit coupling. The free electrons' damping isn't calculated, but taken as 0.1 eV. The transitions between bands are smeared by 0.1 eV, and their lifetimes, which would smooth peaks and dips, are left out.", "A reflectance is a flat surface's at normal incidence, and the colour is that of its mirror reflection in daylight. They and ε are means over polarisations. The film is free-standing and has that mean ε, and the sunlight is AM1.5G. The sphere is far smaller than the wavelength, and a value for a range is a mean over photon energy. The dip is the lowest clear local minimum from 390 to 750 nm, and its place is only rough.", "The lowest plasmon is taken as the first energy at which ε₁ rises through zero with an ε₂ under 2, or under 5 if that zero is sharp. The strongest peak of energy loss can lie far higher. Over 8 eV ε₁ often grazes zero, so the plasmon can be many eV wide, and another zero could have counted. Its energy hasn't been tested against measurement."], "structure": {"cell": {"a": 3.216, "c": 12.487}, "sites": [["Zr", "4e", 0, 0, 0.3574], ["Pd", "2a", 0, 0, 0], ["H", "4d", 0, 0.5, 0.25]], "relaxed_in": "r²SCAN", "starting_structure": "a calculated one from the Materials Project"}, "values": {"unscreened_plasma_energy_of_free_electrons_eV": 4.9, "least_unscreened_plasma_energy_over_polarisations_eV": 4.77, "polarisation_of_plasmon_and_onset": "none, as they are those of the mean ε", "lowest_plasmon_eV": 15.37, "interband_onset_eV": null, "reflectance_percent": {"450 nm": 34, "550 nm": 41, "633 nm": 51, "650 nm": 53}, "permittivity_at_633_nm": {"ε1": -4.0, "ε2": 9.2}, "dip_in_reflectance": {"wavelength_nm": 490, "reflectance_percent": 32}, "interband_ε2": {"0.5 eV": 63, "0.75 eV": 36, "1 eV": 27, "1.25 eV": 21, "1.5 eV": 14, "2 eV": 8.7, "3 eV": 8.1, "5 eV": 10}, "plasmonic_quality_−ε1/ε2_at_633_nm": 0.43, "colour_CIELAB": {"L*": 70, "a*": 8, "b*": 9, "C*": 12}, "sunlight_absorbed_by_an_opaque_piece_percent": 43, "daylight_through_a_10_nm_film_percent": 46, "width_of_hyperbolic_range_eV": 0.0, "absorption_of_a_small_sphere_in_water_um2_per_um3": {"400 to 700 nm": 23, "700 to 1350 nm": 7.3}, "mean_interband_ε2_from_800_to_2500_nm": 29}, "ground_state": {"method": "r²SCAN", "program": "dft", "energy_above_hull_meV_per_atom": 61, "magnetic_order": "none"}, "notes_on_the_results": {"notes": ["The DFT code found the electrons' ground state again for the spectrum, with its own PAW datasets, at the structure that an earlier build had relaxed. The spectrum's ε₁ includes, at each photon energy, the part from the empty bands above those that are summed, and from the atoms' cores where their datasets allow that.", "The free electrons' plasma energy is 4.90 eV (5.0 across c and 4.8 along c). The mean ε₁ first rises through zero at 2.38 eV, but with an ε₂ of 7.5 that is too damped to count as a plasmon. The lowest zero that is sharp, or has little loss, is the plasmon at 15.37 eV.", "Up to 8 eV, the mean ε₂ of the transitions between bands has a local peak of 12 at 4.2 eV. It is already over 1 at 0.3 eV, the lowest energy that is looked at, so no onset is given. A clear window, in which it stays under 1 just above the plasmon, is looked for only where the plasmon lies under 5 eV.", "At 633 nm, by axis, ε is −5.0 + 11i across c and −2.1 + 6.7i along c. Depending on the polarisation, it reflects 55% across c and 44% along c, a contrast of 12 points by the unrounded values.", "Between 0.5 and 5 eV, a small sphere of it in water absorbs with its most prominent peak at 3.27 eV, where its cross-section for each volume is 28 μm² per μm³ and ε is 0.24 + 7.5i for the polarisation that absorbs most. By 5 eV that cross-section has risen further, to 46. The sphere's plasmon needs ε₁ near −3.5 and a small ε₂.", "From 4.27 eV to 4.59 eV, ε₁ is negative for one polarisation and positive for another, and that is the widest of several such stretches. But to count as hyperbolic it has to be larger in size than ε₂ in both, and no such range is 0.05 eV wide. Within that stretch it comes nearest at 4.48 eV, where ε is −0.93 + 9.4i across c and 5.8 + 14i along c.", "ε₁ only grazes zero at the plasmon of 15.37 eV, so a small change in ε₁ would remove that crossing. At energies just above the plasmon it stays under 0.03, and it turns negative again at 15.57 eV. Its widest positive stretch after that is from 16.81 eV to the spectrum's end, at 24.00 eV."]}, "run_times": {"this_property": ["r²SCAN single point with independent-particle optics (5 atoms, 1,125 k-points, 38 empty bands, k·p interpolation between the k-points): 11 s on 16 vCPUs (Intel Xeon)."]}}